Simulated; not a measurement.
{"formula": "BaNiN3", "space_group": "C2/m", "property": "electronic permittivity and Born charges", "method": {"name": "HSE06 perturbation theory, with the ions held, on the structure from r²SCAN", "program": "dft", "known_error": "In our tests of HSE06 on 19 crystals without moments, the electronic permittivity was typically 2% from the measured one, and at worst 35% too low."}, "notes": ["The indices and the reflectance, at normal incidence, hold well below the gap and above the vibrations, and the polarisability is by Clausius and Mossotti's relation. A single permittivity is a mean over directions, and the single index and the reflectance follow from the mean electronic permittivity. The principal indices are listed lowest first, and the birefringence is their spread.", "Tensors have x along a and y in the plane of a and b, and a Born tensor is that of the atom at its site's listed position, with a row for each direction of the field. An element's sites are numbered in the structure's order.", "The structure's stability wasn't tested in HSE06."], "caution": "Some of these results are doubtful; see the notes after them.", "structure": {"cell": {"a": 11.519, "b": 4.411, "c": 7.71, "beta": 101.69}, "sites": [["Ba", "4i", 0.1726, 0, 0.2976], ["Ni", "4i", 0.4647, 0, 0.3572], ["N", "4i", 0.3549, 0, 0.9935], ["N", "4i", 0.3755, 0, 0.5303], ["N", "4i", 0.4014, 0, 0.1404]], "relaxed_in": "r²SCAN", "starting_structure": "a calculated one from the Alexandria database"}, "values": {"electronic_permittivity": 5.84, "refractive_index": 2.42, "principal_refractive_indices": [1.887, 2.193, 3.023], "birefringence": 1.136, "reflectance_below_the_gap": 0.172, "electronic_polarisability_Å3_per_formula_unit": 14.1, "electronic_permittivity_tensor": [[5.07, 0, 1.04], [0, 3.56, 0], [1.04, 0, 8.88]], "born_charges_e": [{"site": "Ba", "mean": 2.69, "tensor": [[3.12, 0, 0.15], [0, 2.77, 0], [0.4, 0, 2.19]]}, {"site": "Ni", "mean": -1.0, "tensor": [[-0.03, 0, -0.45], [0, -0.52, 0], [-0.39, 0, -2.44]]}, {"site": "N1", "mean": -2.86, "tensor": [[-1.05, 0, -1.53], [0, -0.54, 0], [-1.82, 0, -6.99]]}, {"site": "N2", "mean": -1.78, "tensor": [[-3.02, 0, 0.05], [0, -1.71, 0], [0.15, 0, -0.59]]}, {"site": "N3", "mean": 2.94, "tensor": [[0.98, 0, 1.78], [0, 0, 0], [1.67, 0, 7.85]]}]}, "ground_state": {"method": "r²SCAN", "program": "dft", "energy_above_hull_meV_per_atom": 55, "magnetic_order": "none"}, "notes_on_the_results": {"notes": ["Where the gap without exact exchange is narrow or closed, as it is here, HSE06's electronic permittivity can be far off.", "The remaining notes are on the crystal's structure and ground state.", "At its size, the gap in r²SCAN is typically 20 to 40% too narrow, by our tests, and can be under half the real one."]}, "run_times": {"this_property": ["HSE06 single point (10 atoms, 50 k-points): 22 s on 16 vCPUs (Intel Xeon).", "HSE06 DFPT permittivity and Born charges with their ground state (10 atoms, 50 k-points, further k-points of its own for the field's response): 52 s on 16 vCPUs (AMD EPYC).", "Together these used 20 vCPU-minutes."]}}